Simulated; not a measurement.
{"formula": "Pt3AuBe2", "space_group": "P4/mmm", "property": "orbital make-up of the electronic states", "method": {"name": "r²SCAN, with Löwdin's projections of the states", "program": "our DFT code", "known_error": "In our tests on 61 crystals, our DFT code and VASP agreed within 0.05 eV on a centre and 1 point on a share nine times in ten, but another choice of orbitals often changes a share by 10 to 60% of itself, and typically moves a centre by 0.1 eV, or by 0.3 for an early metal's d and 0.7 for a metal's p."}, "notes": ["Our DFT code projects the states on free atoms' orbitals, made orthogonal by Löwdin's method, and our own script averages over energy, so counts and shares are approximate.", "A shell's centre is the mean energy of the middle 80% of its filled states, over all its element's atoms, and its marks are the means around their 10% and 90% points. Its count includes its share of the bonds, so a formally empty shell has one too.", "Energies are from the Fermi level, and states are counted down to −12 eV. A shell may have gaps between its marks, so its centre is a mean and needn't be a level. Weight in a distant band can pull a mark far out, and the centre too.", "Densities of states are of both spins, and are converged to about 5%, except beside narrow peaks and in dips. Those at the Fermi level are averaged over about 0.1 eV, so beside a steep edge they take in its tail.", "The rest of the states lies in shells that aren't named, such as most elements' outer s, or in no orbital, as between the atoms. Most metals' empty p shells aren't projected on, so their neighbours' counts and shares take in part of that weight.", "These states are calculated without spin–orbit coupling, which would split Au 5d and Pt 5d."], "values": {"filled_shells": {"Pt 5d": {"electrons_per_atom": 9.0, "centre_eV": -3.7, "lower_mark_eV": -6.3, "upper_mark_eV": -1.3}, "Au 5d": {"electrons_per_atom": 9.7, "centre_eV": -4.2, "lower_mark_eV": -6.2, "upper_mark_eV": -1.8}}, "states_at_the_fermi_level_per_eV_per_atom": 0.25, "mean_states_per_eV_per_atom_in_ranges_from_the_fermi_level": {"−1.5 to 0 eV": 0.52, "−0.3 to 0 eV": 0.32, "0 to 0.3 eV": 0.25, "0 to 1.5 eV": 0.25}, "shares_at_the_fermi_level_percent": {"Pt 5d": 50, "Au 5d": 11, "the rest": 39}, "states_at_the_fermi_level_per_eV_per_atom_of_its_element": {"Pt 5d": 0.25, "Au 5d": 0.17}}, "structure": {"cell": {"a": 2.809, "c": 9.9}, "sites": [["Pt", "1a", 0, 0, 0], ["Pt", "2g", 0, 0, 0.2825], ["Au", "1d", 0.5, 0.5, 0.5], ["Be", "2h", 0.5, 0.5, 0.15]], "relaxed_in": "r²SCAN", "starting_structure": "a calculated one from the Alexandria database"}, "ground_state": {"method": "r²SCAN", "program": "our DFT code", "energy_above_hull_meV_per_atom": 12, "magnetic_order": "none"}, "notes_on_the_results": {"notes": ["Within 1.5 eV of the Fermi level the density of states, per eV and atom and averaged over about 0.1 eV, is highest (1.04) at the lower end of that range. Within 1.5 eV of the Fermi level it is lowest (0.20) at +0.60 eV."]}, "run_times": {"this_property": ["Our DFT code, r²SCAN single point with density of states (6 atoms, 676 k-points, 3,703-point k-mesh for the density of states): 30 s on 4 vCPUs (Intel Xeon)."]}}